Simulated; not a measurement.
{"property": "core-level binding energies and their shifts (XPS)", "surface": "hydroxylated wurtzite ZnO(0001), with 5.6 bridging OH per nm²", "species": "ClF3 (chlorine trifluoride), after a reaction on the surface. It is split into ClF2 (bonded to the surface's O and Zn) and F (bonded to the surface's Zn). Within the adsorbate 1 Cl–F bond opened. Within the slab 5 Zn–O and 1 O–H bonds opened and 1 O–H bond formed.", "structure_from": "r²SCAN+rVV10 in our DFT code relaxed it, after a search with a learned potential. That search was for the whole adsorbate and met this product on the way, so other products may lie lower, and the barrier to it wasn't calculated. In that functional it lies at -3.99 eV from the clean slab and the free adsorbate.", "series": ["Core levels of the products of the adsorption of fluorinating gases on hydroxylated wurtzite ZnO(0001), with 5.6 bridging OH per nm², changing the gas", "Core levels of the products of the adsorption of the compounds MF3 on hydroxylated wurtzite ZnO(0001), with 5.6 bridging OH per nm², changing the central atom M", "Core levels of the products of the adsorption of ClF3 on hydroxylated (0001) faces of semiconductors, changing the compound", "Core levels of the products of the adsorption of ClF3 on hydroxylated crystalline oxides, changing the oxide"], "slab": "The slab was cut from the bulk crystal, with 4 bilayers, of which the lowest 2 are held. It has one OH for every two top Zn, at places that were sought with the learned potential PET-MAD and ranked in r²SCAN+rVV10. Its back has H on half of the O, which fills its bands. Here its cell has 12 H, 54 O, 48 Zn, Cl and 3 F in all, on 1.08 nm², which makes 0.92 of the added species per nm². The slab is undoped, so the field of the crystal's spontaneous polarisation isn't screened by carriers.", "definition": "A binding energy is the energy that takes one electron out of that atom's core shell, with the other electrons relaxed and the nuclei held, as in the main line of an X-ray photoelectron spectrum (XPS). It counts from the clean face's vacuum level, with the substrate's own lines held where they are on the clean face, as spectra are aligned in practice. A measured spectrum counts from the sample's Fermi level, and so lies several eV lower, so it's the distances between the lines here, the substrate's included, that compare with one. A shift is this line less the other, so that a positive one is a higher binding energy. Its initial-state part is the change in the depth of the shell's Kohn–Sham level without a hole, and its final-state part is the rest, which is negative where the hole is better screened. Satellites, multiplets and vibrations are left out.", "method": "Plane-wave PAW DFT in VASP 6.6.1, in r²SCAN, HSE06 and PBEsol, all on that one structure, with a cutoff of 450 eV, real-space projectors, Gaussian smearing of 0.05 eV, the Γ point, and the Coulomb kernel cut off across the vacuum. The PAW files are H, O, Zn, Cl_GW and F. Each energy is the difference of two self-consistent total energies, with and without the hole (ΔSCF). The hole is spherical and has no spin, and the rest of the core is frozen. The runs have no spin. The electron leaves the slab. Our own classical correction turns the thin slab, with a hole in every cell, into a thick solid with one hole. It treats the hole as a charge in a layered dielectric (after Komsa and Pasquarello, Phys. Rev. Lett. 110, 095505, 2013), whose permittivity is the slab's own answer to a field in r²SCAN. With a hole the bands' fillings are held, with few or no empty bands, so VASP's warnings of too few bands and of their order are expected. The energy is minimised until a step gains under 3 meV, or for at most 16 steps (twice, if those still gain over 30), in PBEsol from the ground state's orbitals, and then in each other functional from the last one's. That aims at the state which grows out of the ground state, though where the hole pulls an empty level down, electrons can drift into it. Charges are Bader's, from critic2, and count the hole's own. They're only a rough guide to a shift, since a hole makes its atom's basin swell, and the border between two atoms of one element moves easily. So a species' gain of Bader electrons overstates what the hole draws from the slab, most of all where its atom is bonded to the surface. A bond here is a distance within about 0.4 Å of the sum of two covalent radii.", "scale": "The calculation gives only differences, so each functional is made to match one measured line of each element, which no shift depends on: Cl 2p3/2 at 207.39 eV in HCl gas (as given by Beach, 1985); F 1s at 694.31 eV in HF gas (as given by Beach, 1985); Zn 2p3/2 at 1021.8 eV from the Fermi level in zinc (as given by the X-Ray Data Booklet), with HSE06 made to match r²SCAN on ZnMe2 gas instead; O 1s at 539.9 eV in H2O gas (as given by Ozaki et al., 2016). ", "known_errors": "Our lab check was on OH, water and small molecules on oxides, half of them on TiO₂. r²SCAN missed 14 measured shifts between two lines of one element in one sample by 0.30 eV on average, or 11% of their mean size (HSE06 by 0.31 eV and PBEsol by 0.29 eV), and by 1.1 at most, and had the right sign in 14 of the 14 of 0.2 eV or more. It missed 4 distances between lines of unlike elements by 0.34 eV on average, or 0.16% (HSE06 by 0.26 eV and PBEsol by 0.53 eV), and by 0.5 at most. That met our own marks. It had no case like this one, with such a species on this sort of substrate, so these values' errors may be larger. The scale of Zn is set in a metallic crystal, and carries over to other materials less well. On such scales r²SCAN's binding energies of gases were off from measurements by -0.1 to +0.1 eV for Sn, -1.2 to -0.3 eV for Ti, -1.1 to -0.3 eV for Cr, +0.3 to +0.4 eV for Fe and +0.2 to +0.9 eV for Co (at most 0.3%), and no other element was tested. A distance between such a line and another element's has that error too, and shifts between like compounds should be surer. On the molecules by which we chose the PAW files, r²SCAN's shifts differed on average from those of all-electron PySCF, whose whole core relaxes, by 0.09 eV for Cl (3%; 7 molecules; 0.03 eV in the final-state part alone), 0.03 eV for F (3%; 8 molecules; 0.01 eV in the final-state part alone), 0.14 eV for Zn (6%; 3 molecules; 0.29 eV in the final-state part alone) and 0.03 eV for O (2%; 8 molecules; 0.05 eV in the final-state part alone). In tests on a few insulators and semiconductors, a line moved by 0.03 eV on average and 0.16 at most with the holes twice as far apart, at the same coverage (21 holes, in PBEsol); by 0.03 eV on average and 0.10 at most with a thicker slab (9 holes, in PBEsol); by 0.01 eV on average and 0.08 at most with a finer k-mesh (15 holes, in PBEsol); by 0.03 eV on average and 0.13 at most with a cutoff of 600 eV and exact projectors (9 holes, in r²SCAN). Between our thin slabs of one compound, the distance of the substrate's own lines from each other varies by up to about 0.4 eV (0.7 in SrTiO₃). No shift of a surface species from a free molecule was checked against measurements, and such a one also has the error of the face's vacuum level. The lines are for this coverage, and include the field of the species in the other cells. In three PBEsol tests outside metals, a quarter of the coverage moved a line by 0.14 to 0.37 eV, or 14 to 27% of the species' change to the vacuum level. A line also depends on its structure: bonds 0.02 Å shorter moved one molecule's Hf 4f by 0.22 eV.", "not_calculated": "The lines of 2 further sorts of atom in or beside the species.", "substrate": {"about": "Its own lines are of a hole on one atom near the clean slab's middle, which is only 5 Å under its outermost atoms, moved by their initial-state shifts to the mean of that element's atoms there.", "doubt": "This polar slab has a field of its own, which tilted the inner levels by about 0.14 eV a bilayer in a PBEsol test of one ending. That lowers the top's lines against the substrate's own by roughly 0.2 eV, which isn't taken out, and can be most of a shift.", "binding_energy_eV": {"Zn 2p3/2": {"r²SCAN": 1024.07, "HSE06": 1024.06, "PBEsol": 1024.09}, "O 1s": {"r²SCAN": 533.28, "HSE06": 533.11, "PBEsol": 533.52}}, "standard_deviation_of_those_atoms'_levels_in_r²SCAN_eV": {"Zn": 0.13, "O": 0.07}, "electronic_permittivity_in_the_slab's_middle_in_r²SCAN": 4.5, "change_of_the_vacuum_level_from_the_clean_face's_in_r²SCAN_eV": 1.29}, "lines": [{"line": "Cl 2p3/2", "atom": "Cl1", "which_is": "Cl in ClF2, bonded to 2 F, and to O of the surface", "atoms_like_it_with_itself": 1, "bond_lengths_ang": {"F": [1.82, 1.97], "surface O": [1.53]}, "height_over_the_clean_face's_outermost_heavy_atom_ang": 1.2, "rerun": "So r²SCAN and HSE06 were run again from r²SCAN's own ground state, which stops sooner, with less of that transfer, and those are the values here. Where a transfer is real, the first value may be the better one. PBEsol's correction for the images takes the new dipole too. At first r²SCAN gave 206.25 eV.", "doubt": "Its energy was slow to settle, probably as electrons drifted into a level that the hole pulls down. So every functional's value may include some or all of that transfer, and a measured line may be split, or lie higher. ", "binding_energy_eV": {"r²SCAN": 206.56, "HSE06": 207.25, "PBEsol": 206.31}, "shifts": [{"from": "free ClF3's Cl bonded to 3 F", "eV": {"r²SCAN": -6.22, "HSE06": -5.87, "PBEsol": -6.27}, "initial-state_part_in_r²SCAN_eV": -2.98, "final-state_part_in_r²SCAN_eV": -3.24}], "in_r²SCAN": {"bader_charge_without_and_with_the_hole_e": [1.12, 0.99], "species'_gain_of_bader_electrons_with_the_hole": 1.01, "correction_for_the_hole's_images_already_included_eV": 2.78}}, {"line": "F 1s", "atom": "F2", "which_is": "F, bonded to Zn of the surface", "atoms_like_it_with_itself": 1, "bond_lengths_ang": {"surface Zn": [2.05]}, "height_over_the_clean_face's_outermost_heavy_atom_ang": 0.0, "binding_energy_eV": {"r²SCAN": 686.74, "HSE06": 686.59, "PBEsol": 686.77}, "shifts": [{"from": "free ClF3's F bonded to Cl (the mean of 3 such atoms, at 693.16 eV in r²SCAN, which lie from 692.35 to 694.77)", "eV": {"r²SCAN": -6.42, "HSE06": -6.52, "PBEsol": -6.41}, "initial-state_part_in_r²SCAN_eV": -4.84, "final-state_part_in_r²SCAN_eV": -1.58}], "in_r²SCAN": {"bader_charge_without_and_with_the_hole_e": [-0.79, -0.05], "species'_gain_of_bader_electrons_with_the_hole": 0.25, "correction_for_the_hole's_images_already_included_eV": 2.91}}, {"line": "F 1s", "atom": "F3", "which_is": "F in ClF2, bonded to Cl, and to Zn of the surface", "atoms_like_it_with_itself": 1, "bond_lengths_ang": {"Cl": [1.97], "surface Zn": [2.09]}, "height_over_the_clean_face's_outermost_heavy_atom_ang": 0.8, "doubt": "Its energy was slow to settle, probably as electrons drifted into a level that the hole pulls down. So every functional's value may include some or all of that transfer, and a measured line may be split, or lie higher. ", "binding_energy_eV": {"r²SCAN": 687.48, "HSE06": 687.4, "PBEsol": 687.54}, "shifts": [{"from": "free ClF3's F bonded to Cl (the mean of 3 such atoms, at 693.16 eV in r²SCAN, which lie from 692.35 to 694.77)", "eV": {"HSE06": -5.72, "PBEsol": -5.63}, "initial-state_part_in_r²SCAN_eV": -3.56, "final-state_part_in_r²SCAN_eV": -2.12}], "in_r²SCAN": {"bader_charge_without_and_with_the_hole_e": [-0.61, -0.01], "species'_gain_of_bader_electrons_with_the_hole": 0.3, "correction_for_the_hole's_images_already_included_eV": 3.1}}, {"line": "F 1s", "atom": "F4", "which_is": "F in ClF2, bonded to Cl", "atoms_like_it_with_itself": 1, "bond_lengths_ang": {"Cl": [1.82]}, "hydrogen_bonds": ["accepted from O, 1.75 Å from the H"], "height_over_the_clean_face's_outermost_heavy_atom_ang": 1.8, "rerun": "So r²SCAN and HSE06 were run again from r²SCAN's own ground state, which stops sooner, with less of that transfer, and those are the values here. Where a transfer is real, the first value may be the better one. PBEsol's correction for the images takes the new dipole too. At first r²SCAN gave 687.75 eV.", "doubt": "Its energy was slow to settle, probably as electrons drifted into a level that the hole pulls down. So every functional's value may include some or all of that transfer, and a measured line may be split, or lie higher. ", "binding_energy_eV": {"r²SCAN": 688.04, "HSE06": 688.07, "PBEsol": 688.02}, "shifts": [{"from": "free ClF3's F bonded to Cl (the mean of 3 such atoms, at 693.16 eV in r²SCAN, which lie from 692.35 to 694.77)", "eV": {"HSE06": -5.04, "PBEsol": -5.15}, "initial-state_part_in_r²SCAN_eV": -2.9, "final-state_part_in_r²SCAN_eV": -2.23}], "in_r²SCAN": {"bader_charge_without_and_with_the_hole_e": [-0.53, 0.04], "species'_gain_of_bader_electrons_with_the_hole": 0.42, "correction_for_the_hole's_images_already_included_eV": 3.14}}, {"line": "Zn 2p3/2", "atom": "Zn5", "which_is": "surface Zn bonded to 4 O, and to F of the species", "atoms_like_it_with_itself": 1, "bond_lengths_ang": {"O": [1.98, 1.98, 2.07, 2.19], "species F": [2.09]}, "height_over_the_clean_face's_outermost_heavy_atom_ang": -1.1, "binding_energy_eV": {"r²SCAN": 1024.29, "HSE06": 1024.33, "PBEsol": 1024.24}, "shifts": [{"from": "the substrate's own line", "eV": {"r²SCAN": 0.22, "HSE06": 0.27, "PBEsol": 0.15}, "initial-state_part_in_r²SCAN_eV": -0.16, "final-state_part_in_r²SCAN_eV": 0.38}], "in_r²SCAN": {"bader_charge_without_and_with_the_hole_e": [1.35, 1.94], "correction_for_the_hole's_images_already_included_eV": 2.83}}, {"line": "O 1s", "atom": "O6", "which_is": "surface O bonded to Zn, and to Cl of the species", "atoms_like_it_with_itself": 1, "bond_lengths_ang": {"Zn": [2.09], "species Cl": [1.53]}, "height_over_the_clean_face's_outermost_heavy_atom_ang": 0.7, "rerun": "So r²SCAN and HSE06 were run again from r²SCAN's own ground state, which stops sooner, with less of that transfer, and those are the values here. Where a transfer is real, the first value may be the better one. PBEsol's correction for the images takes the new dipole too. At first r²SCAN gave 536.07 eV.", "doubt": "Its energy was slow to settle, probably as electrons drifted into a level that the hole pulls down. So every functional's value may include some or all of that transfer, and a measured line may be split, or lie higher. ", "binding_energy_eV": {"r²SCAN": 536.29, "HSE06": 536.45, "PBEsol": 536.21}, "shifts": [{"from": "the substrate's own line", "eV": {"r²SCAN": 3.02, "HSE06": 3.34, "PBEsol": 2.69}, "initial-state_part_in_r²SCAN_eV": 2.24, "final-state_part_in_r²SCAN_eV": 0.78}], "in_r²SCAN": {"bader_charge_without_and_with_the_hole_e": [-0.82, -0.52], "correction_for_the_hole's_images_already_included_eV": 3.03}}, {"line": "O 1s", "atom": "O7", "which_is": "surface O bonded to 2 H and Zn", "atoms_like_it_with_itself": 1, "bond_lengths_ang": {"H": [0.97, 1.0], "Zn": [2.04]}, "hydrogen_bonds": ["donated to F, 1.75 Å from the H", "donated to O, 1.64 Å from the H"], "height_over_the_clean_face's_outermost_heavy_atom_ang": 0.6, "binding_energy_eV": {"r²SCAN": 536.33, "HSE06": 536.31, "PBEsol": 536.23}, "shifts": [{"from": "the substrate's own line", "eV": {"r²SCAN": 3.05, "HSE06": 3.2, "PBEsol": 2.7}, "initial-state_part_in_r²SCAN_eV": 1.13, "final-state_part_in_r²SCAN_eV": 1.92}], "in_r²SCAN": {"bader_charge_without_and_with_the_hole_e": [-1.36, -0.85], "correction_for_the_hole's_images_already_included_eV": 3.05}}, {"line": "Zn 2p3/2", "atom": "Zn8", "which_is": "surface Zn bonded to 3 O, and to F of the species", "atoms_like_it_with_itself": 1, "bond_lengths_ang": {"O": [1.93, 1.94, 1.97], "species F": [2.05]}, "height_over_the_clean_face's_outermost_heavy_atom_ang": -1.4, "binding_energy_eV": {"r²SCAN": 1024.45, "HSE06": 1024.52, "PBEsol": 1024.39}, "shifts": [{"from": "the substrate's own line", "eV": {"r²SCAN": 0.38, "HSE06": 0.46, "PBEsol": 0.3}, "initial-state_part_in_r²SCAN_eV": 0.11, "final-state_part_in_r²SCAN_eV": 0.27}], "in_r²SCAN": {"bader_charge_without_and_with_the_hole_e": [1.3, 1.88], "correction_for_the_hole's_images_already_included_eV": 2.79}}], "agreement_of_the_functionals": {"shifts_whose_sign_they_agree_on": 8, "shifts_whose_sign_they_disagree_on": 0, "their_mean_span": "0.27 eV, or 7% of the shifts' mean size"}, "clean_face's_top_atoms'_binding_energies_in_r²SCAN_eV": ["O bonded to H and 3 Zn, 0.0 Å deep: 534.63", "Zn bonded to 5 O, 1.1 Å deep: 1024.53", "Zn bonded to 4 O, 1.4 Å deep: 1024.38", "O bonded to 4 Zn, 1.7 Å deep: 533.29", "O bonded to 4 Zn, 2.1 Å deep: 533.06"], "structure": {"about": "In Å, with z along the outward normal. The atoms with lines are numbered, and the rest of the species and the slab's nearest atoms follow.", "cell_ang": [[11.174, 0.0, 0.0], [-5.587, 9.677, 0.0], [0.0, 0.0, 23.0]], "atoms": ["Cl1 0.00 0.00 0.00", "F2 -2.86 1.70 -1.24", "F3 1.29 1.40 -0.49", "F4 -1.43 -0.96 0.57", "Zn5 0.80 2.11 -2.39", "O6 0.83 -1.16 -0.55", "O7 -1.99 -3.29 -0.66", "Zn8 -2.08 0.41 -2.63", "H -1.67 -2.56 -0.10", "H -1.36 -4.07 -0.59", "O -0.96 1.85 -3.25", "O -3.91 0.12 -3.20", "O -1.08 -1.22 -3.08", "O 1.85 3.66 -3.03", "Zn -2.10 -2.84 -2.64", "O 1.78 0.41 -3.05", "Zn 0.83 -1.25 -2.64", "O -0.28 3.63 -1.25", "Zn -4.74 1.76 -2.41", "Zn -1.94 3.39 -2.43", "H -0.23 3.49 -0.30", "O -0.53 -5.41 -1.07", "O -3.85 3.47 -3.04", "O -1.08 -4.34 -3.35", "Zn -3.88 0.28 -5.13", "Zn -5.02 -4.50 -2.35", "Zn 1.75 3.58 -5.00", "Zn -1.09 -1.26 -5.11", "Zn -1.05 1.94 -5.19", "O 1.70 -2.97 -2.98", "O -3.98 -2.92 -3.08", "O -2.01 0.32 -5.80"]}, "run_times": ["the ground state of a slab in VASP, in PBEsol and then r²SCAN and then HSE06, with its answer to a field (118 atoms): 1,778 s on 16 vCPUs (AMD EPYC).", "a core hole of a slab in VASP, in PBEsol and then r²SCAN and then HSE06, 8 runs (118 atoms): 1,177 to 2,748 s each on 16 vCPUs (AMD EPYC, Intel Xeon).", "a core hole of a slab in VASP, in r²SCAN and then HSE06, 3 runs (118 atoms): 2,123 to 2,567 s each on 16 vCPUs (AMD EPYC, Intel Xeon)."]}